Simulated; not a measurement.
{"formula": "InSb", "space_group": "F-43m", "property": "point defect", "of": {"defect": "Mg on In's site"}, "method": {"name": "r²SCAN+rVV10 supercell at one k-point, searched from several starting structures in PBEsol, corrected for its size, and set against HSE06's band edges, with the energies of the states that are stable or nearly so from a larger supercell of 128 atoms", "program": "VASP 6.6.1, with our DFT code for the band edges and the permittivity, and pydefect 0.10.1 for the correction", "known_error": "Twenty-four acceptors' levels were 0.26 eV from measured ones on average, and mostly too deep; formation energies were 0.5 eV off for Schottky and Frenkel pairs, nearly all in halides, and a like calculation of neutral oxygen vacancies was 0.8 eV off; those tests had no larger supercell, with which 21 acceptors' error fell from 0.22 to 0.16 eV."}, "notes": ["Charges from +1 to −1 were calculated, in a supercell of 54 atoms whose images lie 13.8 Å apart. There, at one mean-value k-point, away from Γ, VASP relaxed six defect structures with PBEsol, and then, with r²SCAN+rVV10, the best at each charge that the defect held. A relaxation stops, often at its first step in the second functional, once it is predicted to gain under 4 meV more in the first or 8 meV in the second, and that gain is counted. One that runs out of steps may have up to 50 meV left. The size correction (after Kumagai and Oba) uses a static permittivity of 16.0, from our DFT code's perturbation theory with r²SCAN. That functional gives this crystal a direct gap of only 0.12 eV, so the permittivity is a rough one, from a coarse k-mesh that avoids the points of high symmetry.", "Only the nearest neighbours are listed, so longer bonds may be left out.", "The remaining notes are on the crystal's structure and ground state.", "With spin–orbit coupling a gap in r²SCAN+rVV10 is usually too narrow, so it needn't be nearer the real one than the gap without."], "caution": "The crystal's structure or ground state is in some doubt; see the notes after the results.", "values": {"host_band_gap_eV": 0.36, "stable_charges": [0, -1], "transition_levels": [{"charges": "0/-1", "above_valence_band_eV": 0.02, "below_conduction_band_eV": 0.35, "kind": "shallow acceptor"}], "formation_energy_with_fermi_level_at_valence_band_top_eV": {"0": 0.57, "-1": 0.59}, "formation_energy_with_fermi_level_in_mid_gap_eV": 0.41, "growth_for_these_energies": {"favours_the_defect": "most", "chemical_potentials_from_elements_at_0_K_eV": {"Mg": -0.82, "In": -0.4}, "in_equilibrium_with": ["elemental Sb", "solid Mg₃Sb₂ from the Materials Project"]}}, "measured": ["Measured on InSb (F-43m): defect level above the valence band 0.0099 eV (for Mg, acceptor)."], "structure": {"cell": {"a": 6.521}, "sites": [["In", "4a", 0, 0, 0], ["Sb", "4c", 0.25, 0.25, 0.25]], "relaxed_in": "r²SCAN+rVV10", "starting_structure": "a measured one from the Crystallography Open Database"}, "ground_state": {"method": "r²SCAN+rVV10", "program": "our DFT code", "energy_above_hull_meV_per_atom": 0, "magnetic_order": "none"}, "notes_on_the_results": {"notes": ["Aligned by the mean electrostatic potential, HSE06's valence-band top lies 0.13 eV below r²SCAN+rVV10's, and its conduction-band bottom 0.13 eV above r²SCAN+rVV10's, whose gap is 0.11 eV with the supercell's settings. Spin–orbit coupling is left out, and may narrow that gap by up to a few tenths of an eV. Unless it is said below, a deep level stays put while those edges move, so its depth changes by that edge's shift.", "With r²SCAN+rVV10, VASP also relaxed the states that are stable or nearly so in a larger supercell, of 128 atoms whose images lie 18.4 Å apart, and corrected them likewise. That changed their energies by −0.01 eV at −1. The results include those changes, while the structures and any other state's energy are the first cell's. Counting from the valence-band top, the first cell alone gave (0/−1) shallow, about 0.016 eV from the valence-band top by a hydrogen-like model.", "The level (0/−1) is shallow: no deeper state of its hole was found by a search that began in PBEsol, and a hydrogen-like model with a calculated band mass of 0.31 free-electron masses binds it by roughly 0.016 eV.", "At a charge of −1, it has 4 Sb at 2.77 Å, where In had 4 Sb at 2.82 Å.", "The remaining notes are on the crystal's structure and ground state.", "In r²SCAN+rVV10, a gap as narrow as this crystal's is often half the real one, or less."]}, "run_times": {"this_property": ["Our DFT code, r²SCAN single point, 2 runs (2 atoms): 3 s (8×8×8 k-mesh) and 7 s (5×5×5 k-mesh) on 4 vCPUs (Intel Xeon).", "Our DFT code, r²SCAN single point with band energies, 4 runs (2 atoms, 7×7×7 k-mesh): from 4 s (bands at 4 k-points) to 12 s (bands at 2 k-points) on 4 vCPUs (Intel Xeon), summing to 30 s.", "Our DFT code, HSE06 single point (2 atoms, 6×6×6 k-mesh): 5 s on 16 vCPUs (Intel Xeon).", "Our DFT code, HSE06 single point with band energies, 3 runs (2 atoms, 6×6×6 k-mesh, bands at 2 k-points): 9 to 46 s each on 16 vCPUs (Intel Xeon), summing to 65 s.", "Our DFT code, r²SCAN DFPT permittivity and Born charges with their ground state (2 atoms, 5×5×5 k-mesh): 37 s on 4 vCPUs (Intel Xeon).", "Our DFT code, r²SCAN DFPT Γ-point phonons with their ground state (2 atoms, 5×5×5 k-mesh): 40 s on 4 vCPUs (Intel Xeon).", "pydefect, finite-size charge corrections, 6 runs: 2 to 3 s each on 4 vCPUs (AMD EPYC), summing to 14 s.", "Its runs, timed or not, include those on the perfect crystal, and any on an element, but not those behind its hull of competing phases."]}}